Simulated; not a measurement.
{"formula": "MgPt5As", "space_group": "P4/mmm", "property": "vacancy", "of": {"defect": "Pt vacancy", "site": ["Pt", "4i", 0, 0.5, 0.2793], "charge": 0}, "method": {"name": "r²SCAN supercell, relaxed in a fixed cell", "program": "dft", "known_error": "In 25 pure metals the vacancy's energy was 0.3 eV from the measured one on average and up to 1.1 eV off; no alloy or metallic compound was checked, and of magnetic compounds only two oxides, whose O vacancies were 0.3 and 0.9 eV too high."}, "notes": ["It is in a supercell of 56 atoms that repeats every 10.6 Å.", "In the compound the chemical potential of Pt is at most its element's, and wherever it is lower, the vacancy costs less by as much.", "An element's sites are numbered in the order in which the structure lists them.", "The values leave out spin–orbit coupling."], "structure": {"cell": {"a": 3.948, "c": 7.126}, "sites": [["Mg", "1a", 0, 0, 0], ["Pt", "1c", 0.5, 0.5, 0], ["Pt", "4i", 0, 0.5, 0.2793], ["As", "1d", 0.5, 0.5, 0.5]], "relaxed_in": "r²SCAN", "starting_structure": "a calculated one from the Materials Project"}, "values": {"formation_energy_with_its_atom_put_in_its_element_eV": 1.14, "the_same_with_no_atom_moved_eV": 1.34, "element_as": "fcc Pt (space group Fm-3m)", "change_of_net_moment_muB": 0.0}, "ground_state": {"method": "r²SCAN", "program": "dft", "energy_above_hull_meV_per_atom": 0, "magnetic_order": "none"}, "notes_on_the_results": {"notes": ["Of the sites that DFT relaxed, the cheapest is Pt2.", "Relaxing moves the nearest atoms: 2 As by 0.10 Å inwards; 6 Pt by 0.02 Å inwards on average; 2 Mg by 0.09 Å inwards.", "A learned potential (PET-OMat) gave DFT its first guesses, and found no other low minimum by pushing the atoms around this vacancy. Also relaxed: Pt1, 0.27 eV higher (its largest move is Mg's 0.08 Å). That comparison is only on the relaxation's coarser k-points."]}, "run_times": {"this_property": ["The learned potential PET-OMat, relaxations of a supercell with a vacancy (55 atoms, 2 defect positions): 34 s on 16 vCPUs (AMD EPYC).", "r²SCAN relaxation in a fixed cell, 3 runs (16 k-points): from 22 s (55 atoms, 3 steps) to 35 s (56 atoms, 4 steps) on 16 vCPUs (AMD EPYC), summing to 86 s.", "r²SCAN single point, 6 runs (55 atoms): from 27 s (16 k-points, spin-polarised) to 2.2 min (192 k-points) on 16 vCPUs (AMD EPYC), summing to 5.4 min.", "r²SCAN single point, 3 runs: from 6 s (7 atoms, 128 k-points) to 38 s (55 atoms, 16 k-points) on 4 vCPUs (AMD EPYC), summing to 61 s.", "Together these used 2.0 vCPU-hours.", "Its runs, timed or not, include those on the perfect crystal, but not any shared ones behind its element's energy."]}}